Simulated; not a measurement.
{"formula": "HgCd2F6", "space_group": "P4_2/mnm", "property": "spin–orbit splittings at the band edges", "method": {"name": "r²SCAN with spin–orbit coupling", "program": "dft", "known_error": "In our tests on 11 semiconductors with no atom heavier than tellurium, r²SCAN's split-off energies were typically 5% under the measured ones (in Carrier and Wei, arXiv:cond-mat/0403409), while its gaps are usually too narrow, and its spin splittings have had only one test against measurement (Sakano et al., arXiv:1205.3005)."}, "notes": ["The bands, and so the gap, were made self-consistent with spin–orbit coupling, with no atom moved.", "The crystal has an inversion, which with time reversal keeps every level twofold, so no band's spins are split.", "The remaining notes are on the crystal's structure and ground state.", "The gap of a halide in r²SCAN is typically 25 to 35% too narrow, by our tests.", "With spin–orbit coupling a gap in r²SCAN is usually too narrow, so it needn't be nearer the real one than the gap without."], "values": {"r²SCAN_gap_without_the_coupling_eV": 2.41, "r²SCAN_gap_with_the_coupling_eV": 2.3, "valence_top_at": "Γ", "conduction_bottom_at": "Γ", "valence_spin_splitting_meV": 0, "valence_spin_splitting_coefficient_α_eV_Å": 0, "conduction_spin_splitting_meV": 0, "conduction_spin_splitting_coefficient_α_eV_Å": 0}, "structure": {"cell": {"a": 5.136, "c": 10.729}, "sites": [["Hg", "2a", 0, 0, 0], ["Cd", "4e", 0, 0, 0.3332], ["F", "4f", 0.3122, 0.3122, 0], ["F", "8j", 0.3045, 0.3045, 0.3282]], "relaxed_in": "r²SCAN", "starting_structure": "a calculated one from the Alexandria database"}, "ground_state": {"method": "r²SCAN", "program": "dft", "energy_above_hull_meV_per_atom": 51, "magnetic_order": "none"}, "notes_on_the_results": {"notes": ["Without the coupling, neither edge is a threefold level that lies clear of the other bands, so no split-off energy is given."]}, "run_times": {"this_property": ["r²SCAN+SOC single point with band energies (18 atoms, 75 k-points, with a search for the band edges over many further k-points): 23 s on 16 vCPUs (Intel Xeon)."]}}